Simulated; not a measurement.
{"formula": "CsLaHgS3", "space_group": "Cmcm", "property": "spin–orbit splittings at the band edges", "method": {"name": "r²SCAN with spin–orbit coupling", "program": "dft", "known_error": "In our tests on 11 semiconductors with no atom heavier than tellurium, r²SCAN's split-off energies were typically 5% under the measured ones (in Carrier and Wei, arXiv:cond-mat/0403409), while its gaps are usually too narrow, and its spin splittings have had only one test against measurement (Sakano et al., arXiv:1205.3005)."}, "notes": ["The bands, and so the gap, were made self-consistent with spin–orbit coupling, with no atom moved.", "The crystal has an inversion, which with time reversal keeps every level twofold, so no band's spins are split.", "The remaining notes are on the crystal's structure and ground state.", "The gap in r²SCAN+rVV10 is typically 20 to 30% too narrow, by our tests."], "values": {"r²SCAN_gap_without_the_coupling_eV": 2.36, "r²SCAN_gap_with_the_coupling_eV": 2.33, "valence_top_at": "Γ", "conduction_bottom_at": "Γ", "valence_spin_splitting_meV": 0, "valence_spin_splitting_coefficient_α_eV_Å": 0, "conduction_spin_splitting_meV": 0, "conduction_spin_splitting_coefficient_α_eV_Å": 0}, "structure": {"cell": {"a": 4.309, "b": 15.192, "c": 11.081}, "sites": [["Cs", "4c", 0, 0.2625, 0.25], ["La", "4a", 0, 0, 0], ["Hg", "4c", 0, 0.5502, 0.25], ["S", "4c", 0, 0.9437, 0.25], ["S", "8f", 0, 0.3762, 0.5503]], "relaxed_in": "r²SCAN+rVV10", "starting_structure": "a calculated one from the Open Quantum Materials Database"}, "ground_state": {"method": "r²SCAN+rVV10", "program": "dft", "energy_above_hull_meV_per_atom": 4, "magnetic_order": "none"}, "notes_on_the_results": {"notes": ["Without the coupling, neither edge is a threefold level that lies clear of the other bands, so no split-off energy is given."]}, "run_times": {"this_property": ["r²SCAN single point, 2 runs (12 atoms): 6 s (24 k-points) and 23 s (120 k-points) on 4 vCPUs.", "r²SCAN single point with band energies (12 atoms, 24 k-points, bands at 52 k-points): 21 s on 16 vCPUs (Intel Xeon).", "r²SCAN single point with band energies (12 atoms, 24 k-points, bands at 4 k-points): 16 s on 4 vCPUs (Intel Xeon).", "r²SCAN+SOC single point with band energies (12 atoms, 24 k-points, with a search for the band edges over many further k-points): 26 s on 16 vCPUs (Intel Xeon).", "Together these used 16 vCPU-minutes."]}}